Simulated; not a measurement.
{"formula": "Co2NiRh5", "space_group": "I4/mmm", "property": "electric field gradients and quadrupole couplings", "method": {"name": "r²SCAN", "program": "our DFT code", "known_error": "In our tests on 74 crystals, none a known magnet or with a U, 83 quadrupole couplings lay typically 10% from the measured ones, but small ones can be far off, and in four salts with nearly degenerate d orbitals Fe's Mössbauer splittings were mostly 1.6 to 3 times too large."}, "notes": ["The gradients are for atoms at rest. Vzz is the tensor's principal value of largest size. A coupling is the size of eQVzz/h, for the isotope's tabulated quadrupole moment Q (Stone, IAEA, INDC(NDS)-0833, 2021). A site's number counts its element's sites in the structure's order.", "The gradient at Ni is less sure than the known error says. In our repeats of gradients over 0.3 × 10²¹ V/m² that passed our other checks, our DFT code's and VASP's sizes differed by over a quarter at 17 of 48 sites of Ni and 12 of 44 of Ir, against 4% of all others.", "The gradients are those of the magnetic state, whose order, uneven filling of the orbitals or slight distortion can give a site a gradient or an asymmetry that the structure's symmetry forbids. Where it makes a site's atoms differ, the largest is given. An NQR line leaves out the hyperfine field of that order, which would split it.", "The remaining notes are on the crystal's structure and ground state.", "r²SCAN puts the magnetic metals Cr, Fe and Co too low in energy beside many of their compounds, so one that has been made can seem unstable, most of all where that element is among its competing phases.", "r²SCAN can give a metal moments that are too large, or that the real one lacks, and can choose the wrong order."], "caution": "Some of these results are doubtful; see the notes after them.", "values": {"sites": {"Co": {"Vzz_1e21_V_per_m2": 2.86, "asymmetry": 0.87, "Vzz_axis": "along c", "isotope": "59Co", "quadrupole_coupling_size_MHz": 29.1, "highest_NQR_line_MHz": 5.73}, "Ni": {"Vzz_1e21_V_per_m2": 0.9, "asymmetry": 0.0, "isotope": "61Ni", "quadrupole_coupling_size_MHz": 3.51, "highest_NQR_line_MHz": 1.75}, "Rh1": {"Vzz_1e21_V_per_m2": -0.65, "asymmetry": 0.0}, "Rh2": {"Vzz_1e21_V_per_m2": -0.69, "asymmetry": 0.88}}}, "structure": {"cell": {"a": 5.33, "c": 7.299}, "sites": [["Co", "4c", 0, 0.5, 0], ["Ni", "2a", 0, 0, 0], ["Rh", "2b", 0, 0, 0.5], ["Rh", "8f", 0.25, 0.25, 0.25]], "relaxed_in": "r²SCAN", "starting_structure": "a calculated one from the Alexandria database"}, "ground_state": {"method": "r²SCAN", "program": "our DFT code", "energy_above_hull_meV_per_atom": 41, "magnetic_order": "ferromagnetic"}, "notes_on_the_results": {"notes": ["By Löwdin's projections, Co's d orbitals hold 7.56 electrons, and dxy + dx²−y² − (dxz + dyz)/2 − dz² is +0.13, with z along the axis of Vzz. These counts move charge from anions to cations, so they compare only between sites with like neighbours, and to about 0.03 electron. A positive imbalance makes Vzz more positive, but uneven p orbitals, which aren't counted, often outweigh it.", "At Ni, Rh1 and Rh2, a coarser mesh of k-points may change the gradient by up to a quarter, or by 0.04 × 10²¹ V/m² where it is small.", "Where the asymmetry is near 1, Vzz's sign and axis say little.", "The remaining notes are on the crystal's structure and ground state.", "The ground state leaves out spin–orbit coupling, which is strong on Rh, and can change or remove the moments, and with them the order and any gap."]}, "run_times": {"this_property": ["Our DFT code, r²SCAN single point with electric field gradients, 2 runs (8 atoms, spin-polarised): 42 s (12×12×12 k-mesh) and 2.1 min (16×16×16 k-mesh) on 16 vCPUs.", "Our DFT code, r²SCAN single point (8 atoms, 10×10×10 k-mesh, spin-polarised): 91 s on 4 vCPUs (AMD EPYC).", "Together these used 51 vCPU-minutes."]}}